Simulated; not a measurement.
{"formula": "Ta4Au2CN", "space_group": "P-3m1", "property": "electric field gradients and quadrupole couplings", "method": {"name": "r²SCAN", "program": "dft", "known_error": "These runs use's own PAW data, which differ from the ground state's."}, "notes": ["The gradients are for atoms at rest. Vzz is the tensor's principal value of largest size. A coupling is the size of eQVzz/h, for the isotope's tabulated quadrupole moment Q (Stone, IAEA, INDC(NDS)-0833, 2021). A site's number counts its element's sites in the structure's order.", "Spin–orbit coupling is left out, which can move the gradients at and beside Ta and Au. In our tests it moved some heavy elements' by next to nothing, and Bi's in Bi₂Se₃ by over half."], "caution": "Some of these results are doubtful; see the notes after them.", "structure": {"cell": {"a": 3.15, "c": 13.613}, "sites": [["Ta", "2d", "1/3", "2/3", 0.0874], ["Ta", "2d", "1/3", "2/3", 0.4156], ["Au", "2d", "1/3", "2/3", 0.7473], ["C", "1a", 0, 0, 0], ["N", "1b", 0, 0, 0.5]], "relaxed_in": "r²SCAN", "starting_structure": "a calculated one from the Open Quantum Materials Database"}, "values": {"sites": {"Ta1": {"Vzz_1e21_V_per_m2": 5.88, "asymmetry": 0.0, "isotope": "181Ta", "quadrupole_coupling_size_MHz": 451, "highest_NQR_line_MHz": 96.6}, "Ta2": {"Vzz_1e21_V_per_m2": 2.27, "asymmetry": 0.0, "isotope": "181Ta", "quadrupole_coupling_size_MHz": 174, "highest_NQR_line_MHz": 37.2}, "Au": {"Vzz_1e21_V_per_m2": -41.1, "asymmetry": 0.0, "Vzz_axis": "along c", "isotope": "197Au", "quadrupole_coupling_size_MHz": 543, "highest_NQR_line_MHz": 272}, "C": {"Vzz_1e21_V_per_m2": 0.01}, "N": {"Vzz_1e21_V_per_m2": -0.08, "asymmetry": 0.0, "isotope": "14N", "quadrupole_coupling_size_MHz": 0.038, "highest_NQR_line_MHz": 0.028}}}, "ground_state": {"method": "r²SCAN", "program": "dft", "energy_above_hull_meV_per_atom": 103, "magnetic_order": "none"}, "notes_on_the_results": {"notes": ["By Löwdin's projections in the DFT code, Au's d orbitals hold 9.53 electrons, and dxy + dx²−y² − (dxz + dyz)/2 − dz² is +0.10, with z along the axis of Vzz. These counts move charge from anions to cations, so they compare only between sites with like neighbours, and to about 0.03 electron. A positive imbalance makes Vzz more positive, but uneven p orbitals, which aren't counted, often outweigh it.", "The gradient at Au is less sure than the known error says. Those of linear gold(I) were 11 to 38% too small, and those of square-planar gold(III) up to 1.9 mm/s off, most of all where the measured one is near zero.", "At Ta1, Ta2, C and N, a coarser mesh of k-points may change the gradient by up to a quarter, or by 0.04 × 10²¹ V/m² where it is small.", "At C the asymmetry comes out as 0.00. Only Vzz is given as a value, and it shows only that the gradient is near zero, since in a metal so small a one may be mostly the k-mesh's noise."]}, "run_times": {"this_property": ["r²SCAN single point with electric field gradients (8 atoms, 3,528 k-points): 91 s on 4 vCPUs (Intel Xeon).", "r²SCAN single point with electric field gradients on a coarser k-mesh as a check (8 atoms, 2,000 k-points): 89 s on 4 vCPUs (Intel Xeon).", "r²SCAN single point (8 atoms, 972 k-points): 15 s on 4 vCPUs (AMD EPYC).", "Together these used 13 vCPU-minutes."]}}